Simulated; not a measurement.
{"formula": "HgSnAs2", "space_group": "I-42d", "property": "orbital make-up of the electronic states", "method": {"name": "r²SCAN+rVV10, with Löwdin's projections of the states", "program": "our DFT code", "known_error": "In our tests on 61 crystals, our DFT code and VASP agreed within 0.05 eV on a centre and 1 point on a share nine times in ten, but another choice of orbitals often changes a share by 10 to 60% of itself, and typically moves a centre by 0.1 eV, or by 0.3 for an early metal's d and 0.7 for a metal's p."}, "notes": ["Our DFT code projects the states on free atoms' orbitals, made orthogonal by Löwdin's method, and our own script averages over energy, so counts and shares are approximate.", "A shell's centre is the mean energy of the middle 80% of its filled states, over all its element's atoms, and its marks are the means around their 10% and 90% points. Its count includes its share of the bonds, so a formally empty shell has one too.", "Energies are from the Fermi level, and states are counted down to −17 eV. A shell may have gaps between its marks, so its centre is a mean and needn't be a level. Weight in a distant band can pull a mark far out, and the centre too.", "Densities of states are of both spins, and are converged to about 5%, except beside narrow peaks and in dips. Those at the Fermi level are averaged over about 0.1 eV, so beside a steep edge they take in its tail.", "The rest of the states lies in shells that aren't named, such as most elements' outer s, or in no orbital, as between the atoms. Most metals' empty p shells aren't projected on, so their neighbours' counts and shares take in part of that weight.", "These states are calculated without spin–orbit coupling, which would split Hg 5d and Sn 5p."], "caution": "The crystal's structure or ground state is in some doubt; see the notes after the results.", "values": {"filled_shells": {"Hg 5d": {"electrons_per_atom": 9.9, "centre_eV": -7.29, "lower_mark_eV": -7.8, "upper_mark_eV": -6.2}, "Sn 5s": {"electrons_per_atom": 1.3, "centre_eV": -8.32, "lower_mark_eV": -12.4, "upper_mark_eV": -4.9}, "Sn 5p": {"electrons_per_atom": 2.2, "centre_eV": null, "lower_mark_eV": null, "upper_mark_eV": -1.8}, "As 4s": {"electrons_per_atom": 1.7, "centre_eV": -11.12, "lower_mark_eV": -12.5, "upper_mark_eV": -4.9}, "As 4p": {"electrons_per_atom": 3.9, "centre_eV": -3.07, "lower_mark_eV": -7.1, "upper_mark_eV": -0.9}}, "states_at_the_fermi_level_per_eV_per_atom": 0.005, "mean_states_per_eV_per_atom_in_ranges_from_the_fermi_level": {"−1.5 to 0 eV": 0.35, "−0.3 to 0 eV": 0.051, "0 to 0.3 eV": 0.003, "0 to 1.5 eV": 0.15}, "shares_at_the_fermi_level_percent": {"As 4p": 86, "Hg 5d": 6, "Sn 5p": 2, "As 4s": 1, "the rest": 5}, "states_at_the_fermi_level_per_eV_per_atom_of_its_element": {"Hg 5d": 0.001, "Sn 5s": 0.0, "Sn 5p": 0.0, "As 4s": 0.0, "As 4p": 0.009}}, "structure": {"cell": {"a": 6.12, "c": 11.998}, "sites": [["Hg", "4a", 0, 0, 0], ["Sn", "4b", 0, 0, 0.5], ["As", "8d", 0.2527, 0.25, 0.125]], "relaxed_in": "r²SCAN+rVV10", "starting_structure": "a calculated one, made by putting other elements into a structure from the Materials Project or the Crystallography Open Database and relaxing it with the learned potential PET-OMat"}, "ground_state": {"method": "r²SCAN+rVV10", "program": "our DFT code", "energy_above_hull_meV_per_atom": 18, "magnetic_order": "none"}, "notes_on_the_results": {"notes": ["Part of Sn 5p lies far down, among the s bands, which pull its lower mark down to −11.6 eV, and can pull its centre too, which comes out at −4.69 eV, so neither is given as a value.", "Within 1.5 eV of the Fermi level the density of states, per eV and atom and averaged over about 0.1 eV, is highest (0.64) at −0.85 eV. Within 1.5 eV of the Fermi level it is lowest (0.002) at +0.05 eV.", "The remaining notes are on the crystal's structure and ground state.", "The ground state's bands, in r²SCAN+rVV10, touch or overlap only slightly, and that functional can close a real gap."]}, "run_times": {"this_property": ["Our DFT code, r²SCAN+rVV10 single point with density of states (8 atoms, 6×6×6 k-mesh, 12×12×12 k-mesh for the density of states): 28 s on 16 vCPUs (AMD EPYC)."]}}